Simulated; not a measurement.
{"formula": "Co5CuAl6", "space_group": "Cmmm", "property": "plasma frequency and Fermi velocity", "method": {"name": "r²SCAN", "program": "The DFT code and BoltzTraP2 26.3.1", "known_error": "In our tests on 28 metals, its plasma frequencies missed the measured ones by 13% in the median and were mostly too high, most of all in the magnets Fe and FeSn, at 1.7 and 2.6 times the measured."}, "notes": ["BoltzTraP2 interpolated the bands from 662 irreducible k-points. The sums over the Fermi surface are at 300 K, without spin–orbit coupling. The plasma frequency is Drude's, unscreened. All electrons are taken to have one mean free path λ, which isn't calculated. Correlations that make electrons heavier are left out.", "These are the figures of the magnetic order that is given, and can change much with that order.", "The remaining notes are on the crystal's structure and ground state.", "r²SCAN puts the magnetic metals Cr, Fe and Co too low in energy beside many of their compounds, so one that has been made can seem unstable, most of all where that element is among its competing phases.", "r²SCAN can give a metal moments that are too large, or that the real one lacks, and can choose the wrong order."], "caution": "The crystal's structure or ground state is in some doubt; see the notes after the results.", "structure": {"cell": {"a": 4.077, "b": 12.239, "c": 5.639}, "sites": [["Co", "2a", 0, 0, 0], ["Co", "4i", 0, 0.3344, 0], ["Co", "4j", 0, 0.3355, 0.5], ["Cu", "2d", 0, 0, 0.5], ["Al", "4l", 0, 0.5, 0.2403], ["Al", "8n", 0, 0.1701, 0.2448]], "relaxed_in": "r²SCAN", "starting_structure": "a calculated one from the Alexandria database"}, "values": {"plasma_frequency_eV": 4.33, "rms_fermi_velocity_1e5_m_per_s": 5.32, "resistivity_times_mean_free_path_1e-16_ohm_m2": 15.5, "lowest_plasma_frequency_eV": 2.9, "highest_plasma_frequency_eV": 5.18, "resistivity_times_mean_free_path_along_best_axis_1e-16_ohm_m2": 11.0, "resistivity_times_mean_free_path_along_worst_axis_1e-16_ohm_m2": 29.3, "spin_polarisation_of_current_percent": 13}, "ground_state": {"method": "r²SCAN", "program": "dft", "energy_above_hull_meV_per_atom": 17, "magnetic_order": "ferrimagnetic", "kind_of_order_is_decided_in_this_method": false}, "notes_on_the_results": {"notes": ["The plasma frequency is 5.18 eV along a, 4.58 along b and 2.90 along c, with a root mean square of 4.33.", "The resistivity times λ is 11.0 × 10⁻¹⁶ Ω m² along a, 14.6 along b and 29.3 along c, with a harmonic mean of 15.5.", "The mean plasma frequency is 3.26 eV for the spin of the positive moments and 2.85 eV for the spin of the negative moments, which add in squares. In these sums the two spins have 0.12 and 0.17 states per eV and atom, with root-mean-square velocities of 6.18 and 4.60 × 10⁵ m/s. With one relaxation time, the current's spin polarisation is 13%, in favour of the spin of the positive moments.", "The remaining notes are on the crystal's structure and ground state.", "The magnetic order is undecided, since the lowest states are too close to rank with confidence."]}, "run_times": {"this_property": ["r²SCAN single point with band energies, 6 runs (12 atoms, 576 k-points, spin-polarised): from 21 s (bands at 331 k-points) to 48 s (bands at 320 k-points) on 16 vCPUs (AMD EPYC), summing to 3.0 min.", "BoltzTraP2, band interpolation and Boltzmann transport, 3 runs (12 atoms): from 7 s (11 bands, 102 irreducible k-points) to 12 s (12 bands, 662 irreducible k-points) on 4 vCPUs (AMD EPYC), summing to 29 s.", "Together these used 51 vCPU-minutes."]}}